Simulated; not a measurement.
{"formula": "Zn5GaAl6", "space_group": "P2/m", "property": "plasma frequency and Fermi velocity", "method": {"name": "r²SCAN", "program": "The DFT code and BoltzTraP2 26.3.1", "known_error": "In our tests on 28 metals, its plasma frequencies missed the measured ones by 13% in the median and were mostly too high, most of all in the magnets Fe and FeSn, at 1.7 and 2.6 times the measured."}, "notes": ["The sums over the Fermi surface are at 300 K, without spin–orbit coupling. The plasma frequency is Drude's, unscreened. All electrons are taken to have one mean free path λ, which isn't calculated. Correlations that make electrons heavier are left out."], "caution": "Some of these results are doubtful; see the notes after them.", "structure": {"cell": {"a": 4.803, "b": 5.671, "c": 6.824, "beta": 90.21}, "sites": [["Zn", "1a", 0, 0, 0], ["Zn", "2m", 0.3313, 0, 0.6685], ["Zn", "2n", 0.3371, 0.5, 0.6654], ["Ga", "1b", 0, 0.5, 0], ["Al", "2j", 0.5, 0.2476, 0], ["Al", "4o", 0.1685, 0.2484, 0.3359]], "relaxed_in": "r²SCAN", "starting_structure": "a calculated one from the Alexandria database"}, "values": {"plasma_frequency_eV": 10.42, "rms_fermi_velocity_1e5_m_per_s": 14.3, "resistivity_times_mean_free_path_1e-16_ohm_m2": 6.9, "lowest_plasma_frequency_eV": 10.08, "highest_plasma_frequency_eV": 10.71, "resistivity_times_mean_free_path_along_best_axis_1e-16_ohm_m2": 6.67, "resistivity_times_mean_free_path_along_worst_axis_1e-16_ohm_m2": 7.19}, "ground_state": {"method": "r²SCAN", "program": "dft", "energy_above_hull_meV_per_atom": 55, "magnetic_order": "none"}, "notes_on_the_results": {"notes": ["The plasma frequency is 10.71 eV along b, 10.46 at 21° from [101] and 10.08 at 2° from [10−1], with a root mean square of 10.42. On their own k-mesh, these sums have 0.31 states per eV and atom at the Fermi level.", "The resistivity times λ is 6.67 × 10⁻¹⁶ Ω m² along b, 6.87 at 26° from [101] and 7.19 at 6° from [10−1], with a harmonic mean of 6.90.", "These figures aren't quite converged: between the two densest k-meshes that were used, the lowest, the middle and the highest plasma frequency differ by 0.40, 0.46 and 0.62 eV, and their root mean square by 5%.", "A check of the slopes at some points suggests that the interpolation makes the plasma frequency about 5% too low.", "The remaining notes are on the crystal's structure and ground state.", "The crystal's relaxation began in space group P-1 with 12 atoms in the primitive cell, and ended within 0.03 Å of the higher symmetry of space group P2/m.", "Another structure of this formula, one from Alexandria in space group C2/m, lies 12 meV per atom below the crystal."]}, "run_times": {"this_property": ["r²SCAN single point with band energies, 15 runs (12 atoms, 240 k-points): from 10 s (bands at 542 k-points) to 73 s (bands at 1,921 k-points) on 16 vCPUs, summing to 8.6 min.", "BoltzTraP2, band interpolation and Boltzmann transport, 3 runs (12 atoms, 8 bands): from 17 s (542 irreducible k-points) to 21 s (1,442 irreducible k-points) on 4 vCPUs (AMD EPYC), summing to 59 s.", "BoltzTraP2, band interpolation and Boltzmann transport, 2 runs (12 atoms, 8 bands): 41 s (4,200 irreducible k-points) and 5.3 min (11,524 irreducible k-points) on 32 vCPUs (AMD EPYC).", "Together these used 5.5 vCPU-hours."]}}